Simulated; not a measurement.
{"formula": "Cs2CO3", "space_group": "P2_1/c", "property": "relaxed structure and ground state", "method": {"name": "PBE+D3", "program": "dft", "in_general": "The crystal is relaxed with density functional theory in a plane-wave PAW code, using PBE+D3, with spin. That is PBE, a GGA functional, with the D3(BJ) correction for dispersion forces. DFT starts from a learned potential's guess (PET-MAD or PET-OMat) where that lies near the starting structure, and from the starting structure too where the guess goes far. A few collinear magnetic orders are tried wherever a moment survives, and the relaxation keeps the starting symmetry unless such an order lowers it. All this is at 0 K, for perfectly ordered crystals, without zero-point energy, spin–orbit coupling or a Hubbard U."}, "structure": {"cell": {"a": 6.194, "b": 10.451, "c": 8.031, "beta": 96.39}, "sites": [["Cs", "4e", 0.2414, 0.2154, 0.4799], ["Cs", "4e", 0.2568, 0.5836, 0.3212], ["C", "4e", 0.2531, 0.5807, 0.7373], ["O", "4e", 0.092, 0.629, 0.8071], ["O", "4e", 0.2432, 0.037, 0.1825], ["O", "4e", 0.4245, 0.6495, 0.7191]], "relaxed_in": "PBE+D3", "starting_structure": "a calculated one from the Materials Project", "before_relaxation": {"space_group": "P2_1/c", "cell": {"a": 6.166, "b": 10.399, "c": 7.989, "beta": 97.02}, "sites": [["Cs", "4e", 0.2385, 0.2163, 0.4773], ["Cs", "4e", 0.2582, 0.5834, 0.3183], ["C", "4e", 0.2542, 0.5803, 0.7367], ["O", "4e", 0.0982, 0.6262, 0.8141], ["O", "4e", 0.2415, 0.0364, 0.1774], ["O", "4e", 0.4234, 0.6504, 0.7154]]}}, "values": {"volume_Å3_per_atom": 21.53, "density_g_per_cm3": 4.19, "formation_energy_eV_per_atom": -1.81, "band_gap_eV": 3.44, "least_direct_gap_eV": 3.44, "magnetic_order": "none"}, "notes_on_the_results": {"notes": ["Relaxed Cs₂CO₃: space group P2_1/c, 24 atoms in the primitive cell, 21.53 Å³ per atom, 4.19 g/cm³", "Neighbours: Cs1 has 6 O at 2.97 to 3.34 Å [CsO₆ octahedron, uneven bonds, angles 79 to 115°; 1 more O at 3.93 Å]. Cs2 has 8 O at 3.12 to 3.32 Å and 1 C at 3.34 Å [3 more C at 3.56 to 3.58 Å]. C has 3 O (2 at 1.30 and 1 at 1.31 Å) and 1 Cs at 3.34 Å. O1 has 1 C at 1.30 Å and 4 Cs at 2.97 to 3.34 Å. O2 has 1 C at 1.31 Å and 5 Cs at 3.03 to 3.17 Å. O3 has 1 C at 1.30 Å and 5 Cs at 3.08 to 3.32 Å. The shortest Cs–Cs distance is 3.94 Å.", "DFT ends in this structure both from the starting structure and from a learned potential's guess.", "Formation energy: −1.810 eV per atom, from bcc Cs (space group Im-3m), graphite (space group P6_3/mmc) and O₂ molecules.", "Magnetism: no moments survive from a start with parallel spins.", "Band gap (PBE+D3): 3.44 eV, direct, at Γ."]}, "run_times": {"this_calculation": ["The learned potential PET-MAD, first guess at the structure, which DFT may not use (24 atoms): 13 s on 4 vCPUs (Intel Xeon).", "PBE+D3 single point, 2 runs (24 atoms, 24 k-points, spin-polarised): 43 s each on 4 vCPUs (Intel Xeon).", "PBE+D3 single point (24 atoms, 84 k-points): 8 s on 16 vCPUs (AMD EPYC).", "PBE+D3 relaxation (24 atoms, 24 k-points, 7 steps): 11 s on 16 vCPUs (AMD EPYC).", "PBE+D3 relaxation (24 atoms, 12 k-points, 5 steps): 14 s on 4 vCPUs (Intel Xeon).", "PBE+D3 single point with band energies (24 atoms, 24 k-points, bands at 75 k-points): 15 s on 16 vCPUs (Intel Xeon).", "PBE+D3 single point with band energies (24 atoms, 24 k-points, bands at 6 k-points): 13 s on 4 vCPUs (Intel Xeon).", "s-dftd3, D3 dispersion energies at several volumes (24 atoms): 2 s on 4 vCPUs (AMD EPYC).", "Together these used 18 vCPU-minutes."]}}